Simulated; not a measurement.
{"formula": "KHgInCl6", "space_group": "P-31c", "property": "band gap", "method": {"name": "HSE06, without phonons or spin–orbit coupling, but for the values that name the coupling", "program": "dft"}, "notes": ["The change that spin–orbit coupling makes to the gap is from HSE06 made self-consistent with it.", "Coordinates of k are in the reciprocal axes of the conventional cell."], "values": {"band_gap_eV": 4.18, "gap_type": "direct", "valence_top_at": "Γ", "conduction_bottom_at": "Γ", "least_direct_gap_eV": 4.18, "band_gap_with_spin_orbit_eV": 4.15, "least_direct_gap_with_spin_orbit_eV": 4.15}, "structure": {"cell": {"a": 6.745, "c": 13.17}, "sites": [["K", "2b", 0, 0, 0], ["Hg", "2c", "1/3", "2/3", 0.25], ["In", "2d", "2/3", "1/3", 0.25], ["Cl", "12i", 0.0162, 0.377, 0.6376]], "relaxed_in": "r²SCAN+rVV10", "starting_structure": "a calculated one from the Alexandria database"}, "ground_state": {"method": "r²SCAN+rVV10", "program": "dft", "energy_above_hull_meV_per_atom": 16, "band_gap_eV": 3.35, "band_gap_with_spin_orbit_eV": 3.31, "magnetic_order": "none"}, "notes_on_the_results": {"notes": ["The valence bands are as high at a point near k = (0.33, 0.33, 0.25), to within 0.01 eV."], "on_the_method": {"known_error": "In our tests on ten ionic halides to which it gave 4 to 6 eV, HSE06 was 1.1 to 2.6 eV narrower than the measured band gap."}}, "run_times": {"this_property": ["HSE06 single point with band energies, 2 runs (18 atoms, 12 k-points): 24 s (bands at 1 k-point) and 47 s (bands at 4 k-points) on 16 vCPUs (Intel Xeon).", "HSE06+SOC single point with band energies (18 atoms, 12 k-points, bands at 1 k-point): 81 s on 32 vCPUs (Intel Xeon).", "Together these used 62 vCPU-minutes."]}}